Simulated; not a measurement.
{"formula": "La5Zn2Sb", "space_group": "I4/mcm", "property": "magnetic ground state among collinear orders", "method": {"name": "r²SCAN", "program": "dft", "known_error": "On metals with no moment on V to Ni or in an f shell in our tests, it told rightly whether a magnet has a net moment or is an antiferromagnet in 4 of 7, gave moments to 7 of 18 that have no magnetic order, and made weak magnets' moments several times too large. Its competing phases and elements may have used any of our builds. Put on one zero, their energies agreed within 0.13 meV per atom in nine of ten, but about one magnetic run in fifty ended in another state."}, "notes": ["The moments are spins alone, and a site's is that within a sphere whose radius is about 0.4 of its atom's shortest bond.", "A label such as La1 counts that element's sites, in the structure's order.", "The values with spin–orbit coupling rest on a further run, with no atom moved and the spins started along c. All the others leave it out."], "caution": "Some of these results are doubtful; see the notes after them.", "structure": {"cell": {"a": 8.67, "c": 13.109}, "sites": [["La", "4c", 0, 0, 0], ["La", "16l", 0.1562, 0.6562, 0.1445], ["Zn", "8h", 0.3607, 0.8607, 0], ["Sb", "4a", 0, 0, 0.25]], "relaxed_in": "r²SCAN", "starting_structure": "a calculated one from the Alexandria database"}, "values": {"magnetic_order": "ferromagnetic", "kind_of_order_is_decided_in_this_method": true, "net_moment_μB_per_formula_unit": 0.63, "magnetisation_T": 0.03, "site_moments_μB": {"La1": 0.18, "Zn": 0.06}, "spin_polarisation_at_fermi_level_percent": -9, "with_spin_orbit": {"sizes_of_spin_moments_μB": {"La": {"from": 0.02, "to": 0.18}}, "net_spin_moment_μB_per_formula_unit": 0.65}, "without_it_on_the_same_k_points": {"sizes_of_spin_moments_μB": {"La": {"from": 0.02, "to": 0.18}}, "net_spin_moment_μB_per_formula_unit": 0.65}, "list_of_orders": [{"order": "parallel spins", "energy_meV_per_magnetic_atom": 0}, {"order": "no moments", "energy_meV_per_magnetic_atom": 22}]}, "ground_state": {"method": "r²SCAN", "program": "dft", "energy_above_hull_meV_per_atom": 26}, "notes_on_the_results": {"notes": ["By their coarse meshes of k-points, the list's energies can be several meV off.", "The polarisation is averaged over about 0.1 eV, and is negative since it favours the minority spin.", "DFT often gives a metal weak moments that the real one lacks, so this one's may not be real.", "This is the lowest state found from eight collinear starts. The list's distances and energies, per magnetic atom, are from rougher runs with fewer k-points, on the structure relaxed from parallel spins. With the two compared states relaxed and with the full k-points, the best other state lies 18.8 meV per magnetic atom higher. Most of the moment lies outside the spheres of the atoms that count as magnetic, so these energies aren't couplings between those atoms' spins. The atoms that count as magnetic here are 1/5 of the La."]}}